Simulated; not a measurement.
{"formula": "SrInBi4", "space_group": "Cmcm", "property": "Bader charges", "method": {"name": "r²SCAN+rVV10, with Bader's analysis of the density", "program": "our DFT code", "known_error": "In our tests on over 100 crystals, our DFT code's and VASP's mean charges of an element differed by 0.01 e in the median, and by about 0.3 e at most, in perchlorates, where our DFT code's match a calculation with all the electrons."}, "notes": ["Sites are numbered by element in the order of the structure's list, and are given only where an element's atoms differ by 0.05 e or more.", "A Bader charge is not an oxidation state: in a salt it's usually smaller, and in an alloy it also counts how the atoms share the space.", "Our own script averages the atoms' charges, and gives any maximum of the density on a bond between two like atoms of a non-metal or metalloid to those atoms.", "Electrons between the atoms, as in an electride, count as an atom's unless the density has a maximum there.", "The values leave out spin–orbit coupling."], "caution": "The crystal's structure or ground state is in some doubt; see the notes after the results.", "values": {"mean_charges_e": {"Sr": 1.36, "In": -0.02, "Bi": -0.34}, "charges_of_unlike_sites_e": {"Bi1": -0.48, "Bi2": -0.19}, "mean_basin_volumes_Å3": {"Sr": 21.5, "In": 29.8, "Bi": 36.6}}, "structure": {"cell": {"a": 6.846, "b": 18.488, "c": 6.248}, "sites": [["Sr", "4c", 0, 0.0996, 0.25], ["In", "4c", 0, 0.5952, 0.25], ["Bi", "8g", 0.2297, 0.4324, 0.25], ["Bi", "8g", 0.2771, 0.2631, 0.25]], "relaxed_in": "r²SCAN+rVV10", "starting_structure": "a calculated one from the Alexandria database"}, "ground_state": {"method": "r²SCAN+rVV10", "program": "our DFT code", "energy_above_hull_meV_per_atom": 120, "magnetic_order": "none"}, "notes_on_the_results": {"notes": ["The remaining notes are on the crystal's structure and ground state.", "The crystal's relaxation moved far from the starting structure."]}, "run_times": {"this_property": ["Our DFT code, r²SCAN+rVV10 single point with Bader charges (12 atoms, 216 k-points): 26 s on 16 vCPUs (Intel Xeon)."]}}